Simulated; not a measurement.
{"formula": "Ca4MgS5", "space_group": "Immm", "property": "elastic stiffness", "method": {"name": "r²SCAN, from the stresses under strains of about 1% with the atoms relaxed, at 0 K", "program": "dft", "known_error": "In our tests of r²SCAN on semiconductors and insulators without moments, the bulk modulus was typically 6% from the measured one (167 crystals), and the shear modulus 4%, mostly too high (57)."}, "notes": ["The constants are the independent ones, in Voigt's notation, with x along a and y in the plane of a and b.", "The first three moduli are a polycrystal's, as Hill's means of Reuss's and Voigt's bounds, and they give the sound speeds and the Debye temperature. The hydrostatic bulk modulus is a single crystal's, in the limit of zero pressure. The minimum conductivity is Cahill's estimate of what vibrations alone would carry in the same solid fully disordered, at high temperature, and isn't the crystal's.", "An elastically stable crystal can still have unstable vibrations.", "The remaining notes are on the crystal's structure and ground state.", "The gap in r²SCAN is typically 20 to 30% too narrow, by our tests."], "structure": {"cell": {"a": 3.95, "b": 5.636, "c": 19.79}, "sites": [["Ca", "4i", 0, 0, 0.1969], ["Ca", "4i", 0, 0, 0.4019], ["Mg", "2a", 0, 0, 0], ["S", "2d", 0.5, 0, 0.5], ["S", "4j", 0.5, 0, 0.0919], ["S", "4j", 0.5, 0, 0.2992]], "relaxed_in": "r²SCAN", "starting_structure": "a calculated one from the Alexandria database"}, "values": {"bulk_modulus_GPa": 64.0, "shear_modulus_GPa": 43.8, "young_modulus_GPa": 107, "poisson_ratio": 0.22, "elastically_stable": true, "elastic_constants_GPa": {"C11": 123, "C12": 27.0, "C13": 43.4, "C22": 135, "C23": 27.0, "C33": 123, "C44": 37.7, "C55": 51.3, "C66": 38.1}, "density_g_per_cm3": 2.6, "hydrostatic_bulk_modulus_GPa": 64.0, "bulk_modulus_bounds_GPa": [64.0, 64.0], "shear_modulus_bounds_GPa": [43.2, 44.3], "universal_anisotropy_index": 0.13, "bulk_over_shear_modulus": 1.46, "young_moduli_along_x_y_z_GPa": [105, 126, 106], "linear_compressibilities_along_x_y_z_per_TPa": [5.15, 5.35, 5.13], "longitudinal_sound_speed_km_per_s": 6.86, "transverse_sound_speed_km_per_s": 4.1, "mean_sound_speed_km_per_s": 4.54, "debye_temperature_K": 482, "minimum_lattice_thermal_conductivity_W_per_m_K": 1.1}, "ground_state": {"method": "r²SCAN", "program": "dft", "energy_above_hull_meV_per_atom": 28, "magnetic_order": "none"}, "run_times": {"this_property": ["r²SCAN relaxation in a fixed cell for the elastic constants, 6 runs (10 atoms, 96 k-points): from 7 s to 10 s (both of those: 3 steps) on 16 vCPUs (AMD EPYC), summing to 50 s."]}}